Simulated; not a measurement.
{"formula": "PrNi4Cd", "space_group": "F-43m", "property": "optical response and colour of a metal", "method": {"name": "r²SCAN", "program": "our DFT code", "known_error": "In our tests on 21 metals, its reflectance near 633 nm missed the measured one by 4 percentage points in the median, but by 19 to 28 in copper, TiN and AuAl₂, and in an earlier test by 38 in VN."}, "notes": ["The spectrum is that of independent particles, without local fields or spin–orbit coupling. The free electrons' damping isn't calculated, but taken as 0.1 eV. The transitions between bands are smeared by 0.1 eV, and their lifetimes, which would smooth peaks and dips, are left out.", "A reflectance is a flat surface's at normal incidence, and the colour is that of its mirror reflection in daylight. They and ε are means over polarisations. The film is free-standing and has that mean ε, and the sunlight is AM1.5G. The sphere is far smaller than the wavelength, and a value for a range is a mean over photon energy.", "These are the figures of the magnetic order that is given, and can change much with that order. The plasma energy and colour can be far off if the moments are false. The 4f electrons of Pr are held in the core, so every transition from or to them is missing.", "The lowest plasmon is taken as the first energy at which ε₁ rises through zero with an ε₂ under 2, or under 5 if that zero is sharp. The strongest peak of energy loss can lie far higher. Over 8 eV ε₁ often grazes zero, so the plasmon can be many eV wide, and another zero could have counted. Its energy hasn't been tested against measurement.", "The remaining notes are on the crystal's structure and ground state.", "Pr is calculated as trivalent, with its 4f electrons held in the core, so their moment and levels are left out. Its PAW file is pslibrary's, regenerated with an added f projector that was set by agreement with VASP."], "caution": "The crystal's structure or ground state is in some doubt; see the notes after the results.", "structure": {"cell": {"a": 7.092}, "sites": [["Pr", "4a", 0, 0, 0], ["Ni", "16e", 0.6232, 0.6232, 0.6232], ["Cd", "4c", 0.25, 0.25, 0.25]], "relaxed_in": "r²SCAN", "starting_structure": "a calculated one from the Materials Project"}, "values": {"unscreened_plasma_energy_of_free_electrons_eV": 3.13, "lowest_plasmon_eV": 11.64, "interband_onset_eV": null, "reflectance_percent": {"450 nm": 46, "550 nm": 59, "633 nm": 64, "650 nm": 64}, "permittivity_at_633_nm": {"ε1": -9.5, "ε2": 22}, "interband_ε2": {"0.5 eV": 59, "0.75 eV": 56, "1 eV": 56, "1.25 eV": 37, "1.5 eV": 33, "2 eV": 20, "3 eV": 11, "5 eV": 9.5}, "plasmonic_quality_−ε1/ε2_at_633_nm": 0.44, "colour_CIELAB": {"L*": 81, "a*": 0, "b*": 12, "C*": 12}, "sunlight_absorbed_by_an_opaque_piece_percent": 39, "daylight_through_a_10_nm_film_percent": 27, "absorption_of_a_small_sphere_in_water_um2_per_um3": {"400 to 700 nm": 19, "700 to 1350 nm": 4.0}, "mean_interband_ε2_from_800_to_2500_nm": 48}, "ground_state": {"method": "r²SCAN", "program": "our DFT code", "energy_above_hull_meV_per_atom": 12, "magnetic_order_without_4f_moments": "ferromagnetic"}, "notes_on_the_results": {"notes": ["The mean ε₁ first rises through zero at 0.39 eV, but with an ε₂ of 72 that is too damped to count as a plasmon. The lowest zero that is sharp, or has little loss, is the plasmon at 11.64 eV.", "The mean ε₂ of the transitions between bands is already over 1 at 0.3 eV, the lowest energy that is looked at, so no onset is given. A clear window, in which it stays under 1 just above the plasmon, is looked for only where the plasmon lies under 5 eV.", "The absorption of a small sphere of it in water has no strong, clear peak between 0.5 and 5 eV, but rises to 51 μm² per μm³ by 5 eV. The sphere's plasmon needs ε₁ near −3.5 and a small ε₂.", "The remaining notes are on the crystal's structure and ground state.", "DFT often gives a metal weak moments, outside its 4f shells, that the real one lacks, so this one's may not be real."]}, "run_times": {"this_property": ["Our DFT code, r²SCAN single point with independent-particle optics (6 atoms, 1,024 k-points, 53 empty bands, spin-polarised): 5.8 min on 4 vCPUs (AMD EPYC)."]}}